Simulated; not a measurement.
{"case": "Bi in place of Si at the interface of NiSi(001) on Si(001)", "method": "The results below are calculated by density functional theory, and not measured. Each follows the name of its functional. The learned potential PET-MAD relaxed 304 starting structures. From its lowest, undistorted sites and displacements of the best, r²SCAN in our DFT code (PAW, 500 eV, Gaussian smearing of 0.1 eV) relaxed 29 to 0.02 eV/Å on a shifted 3×2 k-mesh, and gave the listed sites' values on 5×4. The slab has a dipole correction. Its two ends are held, at the distance that PET-MAD's relaxation or else the clean cell gave, unless r²SCAN's stress across it was over 0.3 GPa and so reset that. HSE06, also in our DFT code, ran on the whole cell at r²SCAN's structures. Its value is its difference from r²SCAN on 3×2, added to r²SCAN's. Taking that on 2×2 instead moves the energies and shifts that are given by up to 0.03 eV. For 3 of HSE06's sites our DFT code warned that a state with a gap or unpaired electrons might lie lower, which wasn't pursued. Band edges are the bulk crystal's in the same functional, placed in the cell by the potential at its atoms. For the lower density, only each region's lowest site, and any undistorted rival of a distorted one, were relaxed again by r²SCAN in a wider cell, with spin where they had it and values on 2×3. The meshes leave a change of under about 0.03 eV between the densities unresolved. A site has spin only where a moment is given. Nothing has spin–orbit coupling.", "check_against_measurements": "This method failed its check against measurements: r²SCAN missed 14 segregation and partition energies at silicides and germanides by 0.46 eV (root mean square), against 0.28 eV for guessing zero, though nearly all of those rest on one study each and about half weren't at equilibrium. Its shifts at the lowest site missed 22 measured changes in the effective barrier, mostly at unknown densities of dopant, by 0.26 eV, against 0.29 eV for guessing no change, and had the right sign for only 11 of the 15 that were 0.1 eV or more. No measurement tested the segregation energy from the semiconductor's interior, which site is lowest, the barriers themselves, or any value in HSE06 or at the lower density.", "numerical_checks": "In 24 cases at contacts, r²SCAN single points in VASP came within 0.08 eV of our DFT code's for one segregation energy each and any shift, and a finer k-mesh moved those by up to 0.04 eV. A longer search found no lower site for that energy but for a form of Se in Si that only a dense sheet can take. A slab thinner by a fifth moved four dopants' energies at one contact by up to 0.07 eV from the semiconductor's interior and 0.13 eV from the metal's.", "limits": "This is one ordered interface at 0 K, with one dopant atom in each cell. It has no steps, dislocations, vacancies, clusters or second phases, which can dominate a real sample, and nothing tests whether so much of the dopant would dissolve.", "interface": "Calculated figures here are r²SCAN's, unless another method is named. NiSi (MnP type, space group Pnma, with a = 5.11, b = 3.35 and c = 5.57 Å before straining) is laid with its (001) face on Si(001), and its [2 1 0] direction along the semiconductor's [0 1 0]. The semiconductor has r²SCAN's own lattice, and the contact is strained to fit it, by +1.3% along that direction and +2.7% across it, with a shear strain of 0.5%. That leaves it under a mean tension of 3.5 GPa, which a relaxed film lacks. That stress lowers a dopant's energy inside the contact by about 0.11 eV for each 5 Å³ that it adds, and does the opposite for one that shrinks the crystal. This orientation was picked because it fits a small cell, and needn't be the one in which a real film grows. The Si ends in a plane of 5 Si (a whole one has 6), with 1 bond between those atoms. The next plane has 1 Ni, and the one over it 6 Si. At the interface, 1 Si and 1 Ni lie off the contact's own sites, and are counted with it. The bonds from the semiconductor to the contact, up to 1.2 times the sum of the covalent radii, are 8 Si–Ni of 2.30 to 2.79 Å and 7 Si–Si of 2.32 to 2.61 Å. The slab has 30 Å of the semiconductor under 17 Å of the contact. The contact's far face is held on the strained crystal's sites, and is bare. Hydrogen closes every bond of the semiconductor's far face. The learned potential PET-MAD searched over where each crystal ends and how the two lie, with single atoms of Ni and Si added or removed, and r²SCAN relaxed 10 of its lowest structures. The lowest of those was taken. Short anneals with that potential then found no lower arrangement of the same atoms, and in r²SCAN another is only 0.07 eV higher. The search may have missed a lower structure, and kept only abrupt ones, so any mixing or further reaction of the two crystals is left out. The structure wasn't compared with a measured one.", "definitions": "The segregation energy is that of the cell with Bi on the lowest site found at the interface, less that with it on the lowest found in one side's interior, both in place of Si. It is negative where the dopant prefers the interface, which reaches from about 3.4 Å under the boundary to 3.7 Å over it. The boundary is the height at which Si, below, meets NiSi. The energies in sites count from that lowest site at the interface. Every cell is neutral and has one dopant, so in an interior too the dopants form a sheet. Its carriers can pass to the other side, 1 to 2 nm away, so that reference isn't a bulk crystal's at a set Fermi level. The shift is the doped cell's barrier for electrons less the clean cell's, from the electrostatic potential at the deep atoms of each side, so that it includes any band bending in the first 1 to 2 nm. The barrier for holes changes by as much the other way. A barrier lies between the Fermi level and a band edge of bulk Si, and is negative where the Fermi level is in that band. Bi was also tried in place of Ni or as an interstitial, with DFT only where the potential put that near the lowest. Sites that replace different atoms are compared at the chemical potentials that the crystals Si and NiSi set.", "warnings": ["In r²SCAN the fit leaves NiSi under a mean tension of 3.5 GPa, which can move a misfitting dopant's energy there by tenths of an eV from a relaxed film's.", "Some of these results are doubtful; see the notes after them."], "dopant_density_in_1e14_per_cm2": 1.12, "segregation_energy_eV": {"from the interior of Si": {"r2SCAN": -1.43, "HSE06": -1.47}, "from the interior of NiSi": {"r2SCAN": -2.34, "HSE06": -2.27}}, "electron_barrier_shift_eV": {"r2SCAN": -0.1, "HSE06": -0.12}, "lowest_site_at_the_interface": {"relaxed_in": "r2SCAN", "place": "the first atomic layer of Si", "sort": "in place of Si", "height_over_the_boundary_A": 0.0, "neighbours": "2 Ni at 2.60 to 2.85 Å and 3 Si at 2.63 to 2.88 Å", "replaces_atom": 120}, "partition_energy_eV": {"inside NiSi less inside Si": {"r2SCAN": 0.91, "HSE06": 0.8}}, "barriers_eV": {"r2SCAN": {"clean": {"for electrons": 0.67, "for holes": 0.11}, "doped": {"for electrons": 0.57, "for holes": 0.21}}, "HSE06": {"clean": {"for electrons": 0.9, "for holes": 0.25}, "doped": {"for electrons": 0.78, "for holes": 0.37}}}, "at_a_lower_density_in_r2SCAN": {"dopant_density_in_1e14_per_cm2": 0.56, "segregation_energy_eV": {"from the interior of Si": -1.27, "from the interior of NiSi": -2.34}, "electron_barrier_shift_eV": -0.05, "neighbours_at_the_interface": "2 Ni at 2.58 to 2.84 Å and 3 Si at 2.63 to 2.90 Å"}, "sites": [{"relaxed_in": "r2SCAN", "place": "the interior of Si", "sort": "in place of Si", "height_over_the_boundary_A": -13.6, "neighbours": "4 Si at 2.63 to 2.64 Å", "replaces_atom": 74, "counts_as_the_interface": false, "energy_eV": {"r2SCAN": 1.43, "HSE06": 1.47}, "raises_the_upper_ends_levels_against_the_lowers_by_eV": {"r2SCAN": 0.72}}, {"relaxed_in": "r2SCAN", "place": "the seventh atomic layer of Si", "sort": "in place of Si", "height_over_the_boundary_A": -8.1, "neighbours": "4 Si at 2.63 to 2.64 Å", "replaces_atom": 96, "counts_as_the_interface": false, "energy_eV": {"r2SCAN": 1.19}, "raises_the_upper_ends_levels_against_the_lowers_by_eV": {"r2SCAN": 0.71}}, {"relaxed_in": "r2SCAN", "place": "the third atomic layer of Si", "sort": "in place of Si", "height_over_the_boundary_A": -2.5, "neighbours": "4 Si at 2.64 to 2.72 Å", "replaces_atom": 148, "counts_as_the_interface": true, "energy_eV": {"r2SCAN": 0.52, "HSE06": 0.49}, "electron_barrier_shift_eV": {"r2SCAN": -0.3, "HSE06": -0.36}}, {"relaxed_in": "r2SCAN", "place": "the second atomic layer of Si", "sort": "in place of Si", "height_over_the_boundary_A": -1.2, "neighbours": "1 Ni at 2.55 Å and 3 Si at 2.68 to 2.78 Å", "replaces_atom": 149, "counts_as_the_interface": true, "energy_eV": {"r2SCAN": 0.07}, "electron_barrier_shift_eV": {"r2SCAN": -0.18}}, {"relaxed_in": "r2SCAN", "place": "the first atomic layer of Si", "sort": "in place of Si", "height_over_the_boundary_A": -0.1, "neighbours": "3 Si at 2.61 to 2.75 Å and 1 Ni at 2.72 Å", "replaces_atom": 138, "counts_as_the_interface": true, "energy_eV": {"r2SCAN": 0.15}, "electron_barrier_shift_eV": {"r2SCAN": -0.09}}, {"relaxed_in": "r2SCAN", "place": "the first atomic layer of Si", "sort": "in place of Si", "height_over_the_boundary_A": 0.0, "neighbours": "2 Ni at 2.60 to 2.85 Å and 3 Si at 2.63 to 2.88 Å", "replaces_atom": 120, "counts_as_the_interface": true, "energy_eV": {"r2SCAN": 0.0, "HSE06": 0.0}, "electron_barrier_shift_eV": {"r2SCAN": -0.1, "HSE06": -0.12}}, {"relaxed_in": "r2SCAN", "place": "the second atomic layer of NiSi", "sort": "in place of Si", "height_over_the_boundary_A": 0.9, "neighbours": "4 Ni at 2.62 to 2.73 Å", "replaces_atom": 177, "moved_off_that_site_A": 0.6, "largest_move_of_another_atom_A": 0.8, "counts_as_the_interface": true, "energy_eV": {"r2SCAN": 0.07, "HSE06": 0.05}, "electron_barrier_shift_eV": {"r2SCAN": -0.03, "HSE06": -0.05}}, {"relaxed_in": "r2SCAN", "place": "the interior of NiSi", "sort": "in place of Si", "height_over_the_boundary_A": 8.5, "neighbours": "6 Ni at 2.50 to 2.59 Å and 2 Si at 2.88 to 2.89 Å", "replaces_atom": 243, "counts_as_the_interface": false, "energy_eV": {"r2SCAN": 2.34, "HSE06": 2.27}}, {"relaxed_in": "r2SCAN", "place": "the interior of NiSi", "sort": "in place of Si", "height_over_the_boundary_A": 9.6, "neighbours": "6 Ni at 2.50 to 2.57 Å and 2 Si at 2.89 Å", "replaces_atom": 249, "counts_as_the_interface": false, "energy_eV": {"r2SCAN": 2.34}}], "change_in_an_electrons_potential_energy": {"about": "In r²SCAN, with the dopant on that lowest site: the median over the other atoms in slices of 4 Å, against the deep atoms of Si.", "height_over_the_boundary_A": [-29, -26, -22, -18, -14, -10, -5, -2, 2, 6, 10, 14, 16], "eV": [0.0, 0.0, 0.0, 0.0, 0.0, -0.01, -0.01, -0.01, 0.09, 0.1, 0.1, 0.1, 0.1]}, "structures": {"about": "Cartesian positions in Å, both relaxed in r²SCAN. The doped one has the lowest site at the interface, and began from PET-MAD's relaxed structure. Atoms count from 1.", "cell": [[3.8496, 7.6993, 0.0], [-7.6993, 7.6993, 0.0], [0.0, 0.0, 60.9708]], "boundary_z": 37.75, "held_atoms": [1, 2, 9, 10, 17, 18, 25, 26, 33, 34, 41, 42, 49, 50, 51, 52, 53, 54, 55, 56, 57, 58, 59, 60, 204, 205, 206, 207, 220, 221, 222, 223, 236, 237, 238, 239, 252, 253, 254, 255, 268, 269, 270, 271], "clean": ["Si 3.535 7.681 7.873", "Si 0.033 1.907 9.158", "Si -5.745 5.756 10.518", "Si -5.783 7.681 11.877", "Si -0.008 11.530 13.237", "Si -3.854 5.755 14.597", "Si 1.920 9.605 15.958", "Si -1.929 3.830 17.319", "Si -0.315 3.832 7.873", "Si 0.033 5.756 9.159", "Si -5.746 9.605 10.518", "Si 1.917 3.831 11.877", "Si -3.858 7.680 13.237", "Si -3.854 9.605 14.598", "Si -1.929 5.755 15.958", "Si -1.929 7.679 17.318", "Si -0.315 7.681 7.873", "Si 0.033 9.606 9.159", "Si 1.954 5.756 10.518", "Si 1.917 7.681 11.877", "Si -3.858 11.530 13.237", "Si -3.854 13.454 14.597", "Si -1.929 9.605 15.958", "Si -1.929 11.529 17.319", "Si -0.315 11.531 7.873", "Si -3.817 5.756 9.159", "Si -1.896 1.906 10.518", "Si -1.933 3.831 11.877", "Si 3.842 7.680 13.237", "Si -0.005 1.906 14.597", "Si -1.930 13.454 15.958", "Si -5.779 7.679 17.318", "Si -4.165 7.681 7.873", "Si -3.817 9.606 9.159", "Si -1.896 5.756 10.518", "Si -1.933 7.681 11.877", "Si -0.008 3.831 13.237", "Si -0.005 5.755 14.597", "Si -5.779 9.605 15.958", "Si -5.779 11.529 17.319", "Si -4.164 11.531 7.873", "Si -3.816 13.456 9.159", "Si -1.896 9.605 10.518", "Si -1.933 11.530 11.877", "Si -0.008 7.680 13.237", "Si -0.005 9.605 14.598", "Si 1.920 5.755 15.958", "Si 1.920 7.679 17.318", "H 2.062 7.680 7.670", "H -7.448 7.681 6.500", "H 0.252 3.832 6.500", "H -1.788 3.831 7.670", "H -1.788 7.683 7.670", "H 0.252 7.680 6.501", "H -1.788 11.531 7.670", "H -3.599 3.832 6.500", "H -5.638 7.681 7.670", "H -3.597 7.682 6.500", "H -5.637 11.531 7.671", "H -3.597 11.531 6.501", "Si -3.854 15.378 18.679", "Si -0.004 1.904 20.039", "Si -1.928 13.454 21.402", "Si -5.778 7.680 22.763", "Si -0.003 11.527 24.118", "Si -3.856 5.751 25.477", "Si 1.924 9.603 26.849", "Si -1.931 3.830 28.212", "Si -3.853 15.369 29.562", "Si -0.005 3.830 18.680", "Si -0.004 5.755 20.040", "Si -5.779 9.603 21.399", "Si -5.778 11.527 22.759", "Si -3.853 7.681 24.125", "Si -3.852 9.607 25.487", "Si -1.932 5.746 26.836", "Si -1.925 7.673 28.185", "Si -0.009 3.836 29.577", "Si -0.004 7.679 18.678", "Si -0.004 9.603 20.039", "Si 1.921 5.755 21.402", "Si 1.921 7.679 22.764", "Si -3.852 11.526 24.119", "Si -3.852 13.449 25.479", "Si -1.923 9.611 26.846", "Si -1.925 11.536 28.213", "Si -0.003 7.657 29.543", "Si -0.004 11.529 18.680", "Si -3.854 5.755 20.040", "Si 1.921 9.602 21.400", "Si -1.928 3.829 22.758", "Si -3.853 15.379 24.125", "Si -0.003 1.907 25.485", "Si -1.929 13.452 26.841", "Si -5.780 7.679 28.197", "Si -0.003 11.531 29.582", "Si -3.854 7.679 18.678", "Si -3.854 9.603 20.039", "Si -1.929 5.756 21.401", "Si -1.928 7.680 22.763", "Si -0.004 3.827 24.118", "Si -0.004 5.748 25.481", "Si -5.779 9.610 26.848", "Si -5.777 11.531 28.218", "Si -3.848 7.685 29.541", "Si -3.854 11.529 18.680", "Si -3.853 13.454 20.041", "Si -1.929 9.602 21.399", "Si -1.928 11.526 22.758", "Si -0.003 7.679 24.126", "Si 0.000 9.606 25.484", "Si 1.923 5.744 26.839", "Si 1.926 7.666 28.195", "Si -3.847 11.535 29.580", "Si -0.022 1.896 30.914", "Si -5.741 5.768 32.292", "Si -5.772 7.706 33.649", "Si 0.009 11.466 35.071", "Si -4.063 5.712 36.398", "Si -1.727 1.905 37.974", "Si -0.002 5.762 30.946", "Si -5.784 9.593 32.247", "Si -5.773 11.502 33.606", "Si -3.907 7.696 35.088", "Si -3.691 9.689 36.354", "Si -2.002 5.783 37.556", "Si -0.018 9.568 30.900", "Si 1.926 5.772 32.310", "Si 1.911 7.706 33.685", "Si -3.771 11.503 34.866", "Si -3.848 13.397 36.214", "Si -2.267 7.785 38.707", "Si -3.834 5.784 30.920", "Si 1.890 9.587 32.263", "Si -1.997 3.822 33.589", "Si 0.010 0.012 35.015", "Si 0.012 1.956 36.363", "Si -2.168 13.195 37.837", "Si -3.844 9.594 30.916", "Si -1.930 5.791 32.313", "Si -1.928 7.685 33.750", "Si -0.072 3.782 34.877", "Si -0.032 5.691 36.228", "Si -5.747 10.341 37.471", "Si -3.840 13.460 30.950", "Si -1.921 9.555 32.285", "Si -1.840 11.497 33.589", "Si 0.027 7.764 35.120", "Si 0.037 9.645 36.636", "Si 1.928 5.040 37.331", "Ni -5.861 9.662 39.691", "Ni 0.779 4.334 40.373", "Si -3.802 9.717 38.960", "Si -4.628 11.447 40.749", "Ni -2.969 8.458 42.410", "Ni -4.143 10.689 43.003", "Si -5.232 9.022 41.822", "Si 1.263 3.597 43.589", "Ni -0.466 6.515 39.768", "Ni -1.244 9.086 40.318", "Si 1.891 6.129 39.381", "Si 0.825 8.195 40.809", "Ni 2.346 5.218 42.394", "Ni 1.210 7.523 43.044", "Si 0.089 5.824 41.917", "Si -1.030 8.241 43.635", "Ni -2.566 11.567 39.612", "Ni -3.786 13.638 40.447", "Si -0.415 10.983 39.132", "Si -5.179 5.426 40.746", "Ni 0.052 9.830 42.382", "Ni -1.050 12.223 43.012", "Si -2.165 10.650 41.739", "Si -3.324 12.884 43.521", "Ni 2.879 8.185 39.696", "Ni -2.376 2.676 40.278", "Si -6.408 7.429 39.241", "Si -0.033 2.162 40.918", "Ni -6.016 6.835 42.350", "Ni 0.485 1.402 43.096", "Si 3.219 7.462 41.904", "Si -1.842 2.031 43.618", "Ni -3.042 5.229 39.689", "Ni -4.279 7.652 40.189", "Si -1.078 4.114 39.054", "Si -2.252 6.872 41.066", "Ni -0.762 3.649 42.432", "Ni -1.870 5.993 43.142", "Si -2.930 4.332 41.829", "Si -4.090 6.748 43.606", "Ni -1.899 9.864 37.856", "Ni -5.660 9.812 45.120", "Ni 0.883 4.401 45.786", "Si -3.396 9.184 44.576", "Si -4.540 11.441 46.317", "Ni -2.997 8.345 47.832", "Ni -5.662 9.812 50.557", "Ni 0.883 4.413 51.214", "Ni -4.153 10.652 48.504", "Si -3.394 9.131 50.017", "Si -5.266 9.025 47.302", "Si 1.271 3.621 49.037", "Si -4.553 11.446 51.802", "Ni -3.007 8.348 53.259", "Ni -4.162 10.658 53.937", "Si -5.272 9.029 52.725", "Si 1.272 3.640 54.471", "Ni -0.269 6.713 45.117", "Ni -1.424 9.052 45.796", "Si 1.985 6.023 44.569", "Si 0.834 8.346 46.332", "Ni 2.389 5.254 47.828", "Ni -0.272 6.728 50.559", "Ni -1.425 9.032 51.223", "Ni 1.233 7.555 48.509", "Si 1.997 6.041 50.020", "Si 0.123 5.926 47.297", "Si -1.034 8.247 49.049", "Si 0.834 8.366 51.802", "Ni 2.382 5.269 53.259", "Ni 1.227 7.579 53.937", "Si 0.117 5.949 52.725", "Si -1.038 8.259 54.471", "Ni -2.580 11.380 45.085", "Ni -3.731 13.657 45.746", "Si -0.329 10.685 44.543", "Si -1.472 12.988 46.323", "Ni 0.073 9.875 47.836", "Ni -2.580 11.353 50.559", "Ni -3.732 13.654 51.218", "Ni -1.078 12.191 48.509", "Si -0.315 10.665 50.019", "Si -2.190 10.575 47.287", "Si -3.342 12.871 49.044", "Si -1.473 12.986 51.803", "Ni 0.073 9.888 53.259", "Ni -1.082 12.198 53.937", "Si -2.192 10.569 52.725", "Si -3.347 12.879 54.471", "Ni 2.803 8.238 45.111", "Ni -2.222 2.855 45.793", "Si -6.454 7.588 44.573", "Si 0.059 2.181 46.320", "Ni -6.080 6.805 47.826", "Ni 2.806 8.269 50.560", "Ni -2.194 2.874 51.222", "Ni 0.459 1.401 48.505", "Si -6.474 7.587 50.016", "Si 3.204 7.461 47.295", "Si -1.810 2.081 49.048", "Si 0.065 2.207 51.802", "Ni -6.087 6.809 53.259", "Ni 0.458 1.419 53.937", "Si 3.197 7.489 52.725", "Si -1.807 2.100 54.471", "Ni -3.364 5.193 45.120", "Ni -4.494 7.520 45.782", "Si -1.099 4.472 44.618", "Si -2.240 6.822 46.326", "Ni -0.705 3.707 47.825", "Ni -3.352 5.193 50.558", "Ni -4.503 7.495 51.216", "Ni -1.845 6.022 48.505", "Si -1.086 4.501 50.016", "Si -2.967 4.398 47.293", "Si -4.109 6.712 49.042", "Si -2.245 6.828 51.801", "Ni -0.697 3.729 53.259", "Ni -1.852 6.039 53.937", "Si -2.962 4.410 52.725", "Si -4.117 6.719 54.471"], "doped": ["Si 3.535 7.681 7.681", "Si 0.033 1.907 8.966", "Si -5.745 5.757 10.327", "Si -5.782 7.682 11.687", "Si -0.008 11.532 13.048", "Si -3.854 5.758 14.410", "Si 1.921 9.609 15.772", "Si -1.929 3.834 17.134", "Si -0.315 3.832 7.681", "Si 0.033 5.756 8.967", "Si -5.746 9.607 10.327", "Si 1.917 3.833 11.687", "Si -3.857 7.683 13.049", "Si -3.854 9.608 14.410", "Si -1.929 5.758 15.772", "Si -1.929 7.684 17.133", "Si -0.315 7.681 7.681", "Si 0.033 9.606 8.967", "Si 1.954 5.757 10.327", "Si 1.917 7.682 11.687", "Si -3.857 11.532 13.048", "Si -3.854 13.457 14.410", "Si -1.929 9.609 15.772", "Si -1.929 11.533 17.134", "Si -0.315 11.531 7.681", "Si -3.817 5.756 8.966", "Si -1.896 1.908 10.327", "Si -1.933 3.833 11.687", "Si 3.842 7.683 13.049", "Si -0.004 1.909 14.410", "Si -1.929 13.457 15.772", "Si -5.779 7.683 17.133", "Si -4.165 7.681 7.681", "Si -3.817 9.606 8.967", "Si -1.896 5.757 10.327", "Si -1.933 7.682 11.687", "Si -0.008 3.833 13.048", "Si -0.004 5.758 14.410", "Si -5.779 9.609 15.772", "Si -5.779 11.533 17.134", "Si -4.164 11.531 7.681", "Si -3.816 13.456 8.967", "Si -1.896 9.607 10.327", "Si -1.933 11.532 11.687", "Si -0.008 7.683 13.049", "Si -0.004 9.608 14.410", "Si 1.921 5.758 15.772", "Si 1.921 7.684 17.133", "H 2.062 7.680 7.478", "H -7.448 7.681 6.308", "H 0.252 3.832 6.308", "H -1.788 3.831 7.477", "H -1.788 7.683 7.478", "H 0.252 7.680 6.308", "H -1.788 11.531 7.478", "H -3.599 3.832 6.308", "H -5.638 7.681 7.478", "H -3.597 7.682 6.308", "H -5.637 11.531 7.479", "H -3.597 11.531 6.308", "Si -3.854 15.383 18.495", "Si -0.004 1.909 19.857", "Si -1.927 13.460 21.218", "Si -5.777 7.685 22.582", "Si -0.003 11.535 23.938", "Si -3.854 5.759 25.301", "Si 1.925 9.611 26.668", "Si -1.926 3.834 28.036", "Si -3.849 15.391 29.379", "Si -0.004 3.835 18.496", "Si -0.003 5.761 19.857", "Si -5.778 9.609 21.219", "Si -5.777 11.534 22.579", "Si -3.853 7.687 23.945", "Si -3.851 9.615 25.305", "Si -1.931 5.754 26.662", "Si -1.924 7.684 28.011", "Si -0.006 3.844 29.409", "Si -0.004 7.684 18.494", "Si -0.003 9.608 19.857", "Si 1.922 5.761 21.219", "Si 1.922 7.685 22.583", "Si -3.851 11.535 23.939", "Si -3.852 13.457 25.303", "Si -1.924 9.617 26.665", "Si -1.927 11.541 28.034", "Si -0.004 7.668 29.376", "Si -0.004 11.534 18.496", "Si -3.853 5.760 19.857", "Si 1.921 9.609 21.219", "Si -1.928 3.836 22.578", "Si -3.852 15.385 23.945", "Si -0.001 1.914 25.305", "Si -1.928 13.460 26.664", "Si -5.777 7.692 28.016", "Si -0.002 11.526 29.397", "Si -3.854 7.684 18.494", "Si -3.853 9.608 19.857", "Si -1.928 5.762 21.219", "Si -1.927 7.686 22.583", "Si -0.003 3.835 23.939", "Si -0.003 5.756 25.304", "Si -5.776 9.621 26.667", "Si -5.776 11.540 28.044", "Si -3.848 7.695 29.365", "Si -3.854 11.534 18.496", "Si -3.853 13.459 19.857", "Si -1.928 9.608 21.218", "Si -1.927 11.534 22.577", "Si -0.003 7.686 23.947", "Si 0.000 9.615 25.305", "Si 1.923 5.755 26.665", "Si 1.924 7.679 28.021", "Si -3.847 11.546 29.406", "Si -0.015 1.907 30.751", "Si -5.735 5.777 32.094", "Si -5.734 7.696 33.471", "Si -0.025 11.511 34.872", "Si -4.048 5.712 36.270", "Bi -1.756 1.746 37.712", "Si -0.002 5.771 30.779", "Si -5.779 9.607 32.092", "Si -5.747 11.540 33.431", "Si -3.899 7.712 34.967", "Si -3.677 9.713 36.264", "Si -2.020 5.774 37.491", "Si -0.019 9.576 30.740", "Si 1.941 5.798 32.129", "Si 1.911 7.718 33.529", "Si -3.774 11.514 34.739", "Si -3.840 13.398 36.111", "Si -2.257 7.762 38.694", "Si -3.834 5.778 30.724", "Si 1.896 9.594 32.101", "Si -1.995 3.826 33.432", "Si 0.047 -0.030 34.820", "Si 0.246 1.976 36.019", "Si -2.143 13.173 37.724", "Si -3.846 9.604 30.746", "Si -1.946 5.783 32.129", "Si -1.961 7.668 33.563", "Si -0.042 3.861 34.691", "Si -0.045 5.705 36.147", "Si -5.723 10.358 37.412", "Si -3.836 13.486 30.760", "Si -1.929 9.562 32.122", "Si -1.873 11.524 33.406", "Si -0.016 7.723 34.924", "Si -0.272 9.644 36.320", "Si 1.929 5.072 37.258", "Ni -5.896 9.623 39.625", "Ni 0.769 4.330 40.386", "Si -3.814 9.673 38.943", "Si -4.661 11.431 40.722", "Ni -2.962 8.460 42.393", "Ni -4.147 10.677 42.974", "Si -5.232 9.012 41.783", "Si 1.256 3.594 43.589", "Ni -0.407 6.542 39.773", "Ni -1.181 9.107 40.256", "Si 1.939 6.053 39.378", "Si 0.867 8.206 40.836", "Ni 2.344 5.202 42.402", "Ni 1.215 7.522 43.059", "Si 0.092 5.833 41.924", "Si -1.033 8.246 43.638", "Ni -2.613 11.551 39.576", "Ni -3.758 13.601 40.485", "Si -0.462 11.069 39.122", "Si -5.202 5.415 40.731", "Ni 0.043 9.835 42.384", "Ni -1.068 12.215 42.997", "Si -2.162 10.633 41.702", "Si -3.331 12.877 43.513", "Ni 2.953 8.102 39.765", "Ni -2.427 2.727 40.305", "Si -6.381 7.344 39.206", "Si -0.049 2.168 40.909", "Ni -6.010 6.829 42.358", "Ni 0.494 1.402 43.085", "Si 3.231 7.436 41.937", "Si -1.842 2.031 43.611", "Ni -3.062 5.277 39.679", "Ni -4.277 7.635 40.177", "Si -1.108 4.186 39.105", "Si -2.216 6.887 41.052", "Ni -0.770 3.651 42.430", "Ni -1.870 6.000 43.137", "Si -2.947 4.362 41.828", "Si -4.087 6.747 43.599", "Ni -1.927 9.877 37.806", "Ni -5.663 9.808 45.117", "Ni 0.879 4.399 45.791", "Si -3.399 9.185 44.564", "Si -4.544 11.439 46.316", "Ni -2.999 8.345 47.830", "Ni -5.664 9.812 50.556", "Ni 0.882 4.413 51.213", "Ni -4.155 10.652 48.503", "Si -3.395 9.130 50.016", "Si -5.266 9.024 47.299", "Si 1.269 3.620 49.036", "Si -4.554 11.445 51.802", "Ni -3.007 8.349 53.259", "Ni -4.162 10.658 53.937", "Si -5.272 9.029 52.725", "Si 1.272 3.640 54.471", "Ni -0.272 6.713 45.114", "Ni -1.429 9.050 45.796", "Si 1.984 6.015 44.574", "Si 0.833 8.347 46.327", "Ni 2.387 5.253 47.828", "Ni -0.273 6.727 50.557", "Ni -1.425 9.033 51.221", "Ni 1.232 7.555 48.505", "Si 1.996 6.042 50.019", "Si 0.120 5.926 47.296", "Si -1.035 8.246 49.047", "Si 0.833 8.365 51.802", "Ni 2.382 5.269 53.259", "Ni 1.227 7.579 53.937", "Si 0.117 5.949 52.725", "Si -1.038 8.259 54.471", "Ni -2.589 11.376 45.078", "Ni -3.731 13.656 45.744", "Si -0.337 10.686 44.540", "Si -1.475 12.987 46.317", "Ni 0.071 9.874 47.834", "Ni -2.582 11.354 50.557", "Ni -3.733 13.654 51.217", "Ni -1.078 12.190 48.503", "Si -0.316 10.666 50.017", "Si -2.193 10.576 47.284", "Si -3.342 12.871 49.042", "Si -1.474 12.986 51.803", "Ni 0.073 9.888 53.259", "Ni -1.082 12.198 53.937", "Si -2.192 10.569 52.725", "Si -3.347 12.879 54.471", "Ni 2.806 8.240 45.108", "Ni -2.225 2.855 45.786", "Si -6.452 7.587 44.570", "Si 0.057 2.180 46.321", "Ni -6.080 6.804 47.824", "Ni 2.805 8.268 50.560", "Ni -2.194 2.873 51.221", "Ni 0.459 1.401 48.504", "Si -6.475 7.586 50.015", "Si 3.204 7.460 47.292", "Si -1.812 2.079 49.046", "Si 0.065 2.206 51.802", "Ni -6.087 6.809 53.259", "Ni 0.458 1.419 53.937", "Si 3.197 7.489 52.725", "Si -1.807 2.100 54.471", "Ni -3.366 5.192 45.112", "Ni -4.492 7.520 45.778", "Si -1.099 4.475 44.615", "Si -2.243 6.822 46.323", "Ni -0.708 3.706 47.824", "Ni -3.354 5.192 50.558", "Ni -4.504 7.495 51.215", "Ni -1.848 6.021 48.503", "Si -1.089 4.501 50.015", "Si -2.969 4.397 47.288", "Si -4.110 6.711 49.041", "Si -2.245 6.827 51.801", "Ni -0.697 3.729 53.259", "Ni -1.852 6.039 53.937", "Si -2.962 4.410 52.725", "Si -4.117 6.719 54.471"]}, "notes_on_the_results": {"warnings": ["In r²SCAN a site about halfway to the interior of Si differs from the like site there by −0.24 eV, so that reference depends on its depth or its neighbours.", "In r²SCAN the segregation energy from Si changes by +0.16 eV at the lower density, so the main value isn't a lone dopant's."]}, "run_times": ["r²SCAN relaxation in our DFT code, 32 runs (271 to 272 atoms): 415 to 1,132 s each on 16 vCPUs (AMD EPYC, Intel Xeon).", "search of the dopant's sites with the learned potential PET-MAD (271 atoms): 1,390 s on 16 vCPUs (Intel Xeon).", "r²SCAN single point in our DFT code, 13 runs (2 to 271 atoms): 3 to 358 s each on 16 vCPUs (AMD EPYC).", "r²SCAN single point in our DFT code, 16 runs (271 to 542 atoms): 331 to 782 s each on 32 vCPUs (AMD EPYC).", "HSE06 single point in our DFT code, 6 runs (271 atoms): 432 to 1,128 s each on 60 vCPUs (AMD EPYC, Intel Xeon).", "HSE06 single point in our DFT code, 6 runs (271 atoms): 432 to 526 s each on 32 vCPUs (AMD EPYC).", "r²SCAN relaxation in our DFT code, 4 runs (542 atoms): 530 to 1,058 s each on 60 vCPUs (AMD EPYC, Intel Xeon).", "run in our DFT code that needed a larger machine (542 atoms): 1,350 s on 32 vCPUs (AMD EPYC).", "r²SCAN single point in our DFT code (542 atoms): 945 s on 60 vCPUs (Intel Xeon).", "r²SCAN band edges of a bulk crystal in our DFT code, 2 runs (2 atoms): 5 s each on 16 vCPUs (AMD EPYC).", "HSE06 band edges of a bulk crystal in our DFT code (2 atoms): 7 s on 16 vCPUs (AMD EPYC)."]}